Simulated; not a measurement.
{"formula": "KSn2(PO4)3", "space_group": "R-3c", "property": "spin–orbit splittings at the band edges", "method": {"name": "r²SCAN with spin–orbit coupling", "program": "dft", "known_error": "In our tests on 11 semiconductors with no atom heavier than tellurium, r²SCAN's split-off energies were typically 5% under the measured ones (in Carrier and Wei, arXiv:cond-mat/0403409), while its gaps are usually too narrow, and its spin splittings have had only one test against measurement (Sakano et al., arXiv:1205.3005)."}, "notes": ["The bands, and so the gap, were made self-consistent with spin–orbit coupling, with no atom moved.", "The crystal has an inversion, which with time reversal keeps every level twofold, so no band's spins are split.", "The remaining notes are on the crystal's structure and ground state.", "The gap in r²SCAN is typically 20 to 30% too narrow, by our tests."], "caution": "The crystal's structure or ground state is in some doubt; see the notes after the results.", "values": {"r²SCAN_gap_without_the_coupling_eV": 4.16, "r²SCAN_gap_with_the_coupling_eV": 4.17, "valence_top_at": "Γ", "conduction_bottom_at": "Γ", "valence_spin_splitting_meV": 0, "valence_spin_splitting_coefficient_α_eV_Å": 0, "conduction_spin_splitting_meV": 0, "conduction_spin_splitting_coefficient_α_eV_Å": 0}, "structure": {"cell": {"a": 8.552, "c": 23.658}, "sites": [["K", "6b", 0, 0, 0], ["Sn", "12c", 0, 0, 0.1513], ["P", "18e", 0.2883, 0, 0.25], ["O", "36f", 0.0252, 0.1944, 0.9035], ["O", "36f", 0.0556, 0.2188, 0.1984]], "relaxed_in": "r²SCAN", "starting_structure": "a calculated one from the Materials Cloud three-dimensional crystals database, as copied in the data set Massive Atomic Diversity"}, "ground_state": {"method": "r²SCAN", "program": "dft", "energy_above_hull_meV_per_atom": 8, "magnetic_order": "none"}, "notes_on_the_results": {"notes": ["Without the coupling, neither edge is a threefold level that lies clear of the other bands, so no split-off energy is given.", "The remaining notes are on the crystal's structure and ground state.", "The crystal lies 8 meV per atom above another structure of this formula, a measured one (COD 2230978) in space group R-3."]}, "run_times": {"this_property": ["r²SCAN+SOC single point with band energies (36 atoms, 25 k-points, with a search for the band edges over many further k-points): 24 s on 16 vCPUs (AMD EPYC)."]}}